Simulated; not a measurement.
{"formula": "HfAu4Zn2", "space_group": "R-3m", "property": "electric field gradients and quadrupole couplings", "method": {"name": "r²SCAN", "program": "dft", "known_error": "These runs use's own PAW data, which differ from the ground state's."}, "notes": ["The gradients are for atoms at rest. Vzz is the tensor's principal value of largest size. A coupling is the size of eQVzz/h, for the isotope's tabulated quadrupole moment Q (Stone, IAEA, INDC(NDS)-0833, 2021). A site's number counts its element's sites in the structure's order.", "Spin–orbit coupling is left out, which can move the gradients at and beside Hf and Au. In our tests it moved some heavy elements' by next to nothing, and Bi's in Bi₂Se₃ by over half."], "caution": "Some of these results are doubtful; see the notes after them.", "values": {"sites": {"Hf": {"Vzz_1e21_V_per_m2": -15.5, "asymmetry": 0.0, "isotope": "177Hf", "quadrupole_coupling_size_MHz": 1265, "highest_NQR_line_MHz": 271}, "Au1": {"Vzz_1e21_V_per_m2": 9.6, "asymmetry": 0.0, "Vzz_axis": "along c (along its bonds to Hf and Zn)", "isotope": "197Au", "quadrupole_coupling_size_MHz": 127, "highest_NQR_line_MHz": 63.5}, "Au2": {"Vzz_1e21_V_per_m2": 16.3, "asymmetry": 0.0, "Vzz_axis": "along c", "isotope": "197Au", "quadrupole_coupling_size_MHz": 216, "highest_NQR_line_MHz": 108}, "Zn": {"Vzz_1e21_V_per_m2": 4.46, "asymmetry": 0.0, "isotope": "67Zn", "quadrupole_coupling_size_MHz": 13.2, "highest_NQR_line_MHz": 3.95}}}, "structure": {"cell": {"a": 4.488, "c": 21.285}, "sites": [["Hf", "3a", 0, 0, 0], ["Au", "6c", 0, 0, 0.1317], ["Au", "6c", 0, 0, 0.3955], ["Zn", "6c", 0, 0, 0.2568]], "relaxed_in": "r²SCAN", "starting_structure": "a calculated one from the Alexandria database"}, "ground_state": {"method": "r²SCAN", "program": "dft", "energy_above_hull_meV_per_atom": 103, "magnetic_order": "none"}, "notes_on_the_results": {"notes": ["By Löwdin's projections in the DFT code, Au1's d orbitals hold 9.73 electrons, and dxy + dx²−y² − (dxz + dyz)/2 − dz² is +0.07, with z along the axis of Vzz; Au2's d orbitals hold 9.66 electrons, and dxy + dx²−y² − (dxz + dyz)/2 − dz² is −0.05, with z along the axis of Vzz. These counts move charge from anions to cations, so they compare only between sites with like neighbours, and to about 0.03 electron. A positive imbalance makes Vzz more positive, but uneven p orbitals, which aren't counted, often outweigh it.", "The gradient at Au1 and Au2 is less sure than the known error says. Those of linear gold(I) were 11 to 38% too small, and those of square-planar gold(III) up to 1.9 mm/s off, most of all where the measured one is near zero.", "At Hf and Zn, a coarser mesh of k-points may change the gradient by up to a quarter, or by 0.04 × 10²¹ V/m² where it is small."]}, "run_times": {"this_property": ["r²SCAN single point with electric field gradients (7 atoms, 4,000 k-points): 64 s on 4 vCPUs (Intel Xeon).", "r²SCAN single point with electric field gradients on a coarser k-mesh as a check (7 atoms, 1,568 k-points): 26 s on 4 vCPUs (Intel Xeon).", "r²SCAN single point (7 atoms, 864 k-points): 27 s on 4 vCPUs (Intel Xeon).", "Together these used 7.8 vCPU-minutes."]}}